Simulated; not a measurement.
{"formula": "V3Ni12Al", "space_group": "P-6m2", "property": "magnetocrystalline anisotropy and orbital moments", "method": {"name": "r²SCAN with spin–orbit coupling, in the projected form, by second variation, summed by tetrahedra", "program": "dft", "known_error": "On 20 ferromagnetic metals in our tests, given their measured structures and orders, it had the measured easy direction for 16 and the anisotropy constant within a factor of two for 10, but another order can reverse its sign. r²SCAN has no unique form for spins that can tilt. On 60 random magnets with small cells, in the DFT code but with smearing, older PAW data and coarser k-meshes, the spin–orbit part in its multicollinear form, which we trust less, differed from the projected form's by a median of 21%, and had the other sign for 6. In the projected form, second variation came within 10% of self-consistent runs for 56 of the 58 of those that had both."}, "notes": ["The anisotropy is for 0 K, and includes the dipolar energy. We haven't tested the orbital moments against measurements.", "An element's sites are numbered as they come in the structure.", "The remaining notes are on the crystal's structure and ground state.", "r²SCAN can give a metal moments that are too large, or that the real one lacks, and can choose the wrong order."], "structure": {"cell": {"a": 4.97, "c": 8.142}, "sites": [["V", "1a", 0, 0, 0], ["V", "2h", "1/3", "2/3", 0.2509], ["Ni", "3j", 0.5017, 0.4983, 0], ["Ni", "3k", 0.165, 0.835, 0.5], ["Ni", "6n", 0.8351, 0.1649, 0.2473], ["Al", "1f", "2/3", "1/3", 0.5]], "relaxed_in": "r²SCAN", "starting_structure": "a calculated one, made by putting other elements into a structure from the Materials Project or the Crystallography Open Database and relaxing it with the learned potential PET-OMat"}, "values": {"anisotropy_constant_MJ_per_m3": -0.072, "anisotropy_energy_meV_per_magnetic_atom": -0.039, "easy_plane_at_right_angles_to": "c", "direction_is_clear_of_the_k_point_error": true, "spin_magnetisation_T": 0.1, "orbital_moments_μB": {"spins along c": {"V1": 0.0, "V2": -0.011, "Ni3": 0.004}, "spins along a": {"V1": -0.003, "V2": 0.003, "Ni3": 0.004}}}, "ground_state": {"method": "r²SCAN", "program": "dft", "energy_above_hull_meV_per_atom": 13, "magnetic_order": "ferromagnetic"}, "notes_on_the_results": {"notes": ["Spin–orbit coupling is added to the collinear state by second variation. In r²SCAN the spin moments within atomic spheres are V1 0.12, V2 0.60, Ni1 0.04, Ni2 0.04 μB.", "The spins lie in the plane at right angles to c. Along c they cost 0.0394 meV per magnetic atom more, so K = −0.072 MJ/m³, to within about 0.016 from the k-points and how they are summed.", "In meV per magnetic atom, the energy along a less that along c is made of −0.041 from spin–orbit coupling in second variation with smearing, +0.000 from removing the smearing and +0.001 from the dipolar fields between the atoms (without a sample's shape). Half the change in each element's spin–orbit energy is V −0.002, Ni −0.038, Al +0.000. That splits what two elements cause together equally between them, and would add up to the first part if second order were exact.", "Orbital moments are means over a site's atoms, projected on orthogonalised (Löwdin) atomic orbitals, in second variation, and positive where parallel to the atom's spin.", "The anisotropy field 2|K|/M would be 1.78 T, but no field, magnetic hardness or energy product is given as a value where μ₀M is under 0.2 T.", "The dipolar part is summed over the spin density of the run without spin–orbit coupling. It leaves out each atom's field on itself, taking an atom to be all the points that lie nearest to it.", "In its projected form, r²SCAN sees the spin density only along the direction that is being tested, so a tilt of the spins away from that direction has no exchange field.", "The finest k-mesh has 2,560 points. The directions' energies are summed on it by tetrahedra, which have no smearing but converge more slowly with the k-mesh. The density, the spin and orbital moments and the elements' shares have a Gaussian smearing of 0.1 eV. The PAW data and the cutoff, of 528 eV, are the defaults of the DFT code."]}, "run_times": {"this_property": ["r²SCAN single point (16 atoms, 320 k-points, spin-polarised): 3.5 min on 4 vCPUs (Intel Xeon).", "NumPy and SciPy, dipolar sum over the spin density: 27 s on 4 vCPUs (Intel Xeon).", "r²SCAN single point with force-theorem magnetic anisotropy, continued from the converged state (16 atoms, 320 k-points, 2,560-point k-mesh for the non-self-consistent bands, spin-polarised): 36 min on 4 vCPUs (Intel Xeon).", "Together these used 2.6 vCPU-hours."]}}